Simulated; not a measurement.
{"series": "Core levels of the products of the adsorption of SF6 on the bare (110) faces of zinc-blende semiconductors", "what_changes": "the compound", "about": "These values are gathered from the members' own records, and the series may have further members that aren't given here. A pair of members is compared in the methods that have both. The methods disagree on it if two put it in opposite orders, each by more than any stated margin, and it's otherwise too close to tell if one is within that margin. Signs are counted likewise. A percentage is null where the mean size is within the margin. Agreement between methods doesn't show that they're right.", "quantities": [{"quantity": "F 1s binding energy from the clean face's vacuum level, in eV", "methods_and_checks": ["Plane-wave PAW DFT in VASP 6.6.1, as the difference of total energies with and without a core hole, corrected on a surface for the hole's periodic images. Each functional takes the same structure, which r²SCAN+rVV10 in our DFT code relaxed, mostly from a learned potential's proposal. Each element's binding energies are tied to one measured line, so the functionals' agreement on their size shows little, and it's their changes between members that test them. The runs have a frozen core, and on our test molecules r²SCAN's 2p shifts of Al, Si, P and S were on average 6 to 7% larger than all-electron PySCF's, by up to 0.6 eV, and some metals' were off by as large a share or more. A small shift whose initial- and final-state parts nearly cancel can be off by a larger one. A member with unlike atoms of an element gives the sort that its note names. Unless the quantity names an element, that atom can be of another element from one member to the next, as the one that binds comes first. Outside metals each face has its own zero, its vacuum level, so a change of binding energy between faces includes that of their potentials, and spectra wouldn't show it as it stands. Members can differ in their site and coverage, and their own records have the known errors."], "members": [{"member": "bare GaAs(110)", "note": "1s of F, bonded to 2 Ga of the surface; its sort is unchecked against measurements", "r²SCAN": 689.62, "HSE06": 689.51, "PBEsol": 689.47}, {"member": "bare InP(110)", "note": "1s of F, bonded to P of the surface; its sort is unchecked against measurements", "r²SCAN": 690.82, "HSE06": 690.72, "PBEsol": 690.71}, {"member": "bare In₀.₅Ga₀.₅As(110)", "note": "1s of F, bonded to As of the surface; its sort is unchecked against measurements", "r²SCAN": 689.3, "HSE06": 689.24, "PBEsol": 689.22}], "agreement": {"margin": 0.1, "all methods": {"on_each_member's_sign": {"agree": 3, "disagree": 0}, "on_each_pair's_order": {"agree": 3, "disagree": 0}}, "HSE06 against r²SCAN": {"on_each_member's_sign": {"agree": 3, "disagree": 0}, "on_each_pair's_order": {"agree": 3, "disagree": 0}, "mean_difference": -0.09, "mean_absolute_difference_as_percent_of_the_mean_size": 0.0, "mean_absolute_difference_in_changes_between_members_as_percent_of_their_mean_size": 3.3}, "PBEsol against r²SCAN": {"on_each_member's_sign": {"agree": 3, "disagree": 0}, "on_each_pair's_order": {"agree": 3, "disagree": 0}, "mean_difference": -0.113, "mean_absolute_difference_as_percent_of_the_mean_size": 0.0, "mean_absolute_difference_in_changes_between_members_as_percent_of_their_mean_size": 4.6}}}, {"quantity": "shift from free SF6's F bonded to S, in eV", "methods_and_checks": ["Plane-wave PAW DFT in VASP 6.6.1, as the difference of total energies with and without a core hole, corrected on a surface for the hole's periodic images. Each functional takes the same structure, which r²SCAN+rVV10 in our DFT code relaxed, mostly from a learned potential's proposal. Each element's binding energies are tied to one measured line, so the functionals' agreement on their size shows little, and it's their changes between members that test them. The runs have a frozen core, and on our test molecules r²SCAN's 2p shifts of Al, Si, P and S were on average 6 to 7% larger than all-electron PySCF's, by up to 0.6 eV, and some metals' were off by as large a share or more. A small shift whose initial- and final-state parts nearly cancel can be off by a larger one. A member with unlike atoms of an element gives the sort that its note names. Unless the quantity names an element, that atom can be of another element from one member to the next, as the one that binds comes first. Outside metals each face has its own zero, its vacuum level, so a change of binding energy between faces includes that of their potentials, and spectra wouldn't show it as it stands. Members can differ in their site and coverage, and their own records have the known errors."], "members": [{"member": "bare GaAs(110)", "note": "1s of F, bonded to 2 Ga of the surface; counted from free SF6's F bonded to S; its sort is unchecked against measurements", "r²SCAN": -5.26, "HSE06": -5.38, "PBEsol": -5.32}, {"member": "bare InP(110)", "note": "1s of F, bonded to P of the surface; counted from free SF6's F bonded to S; its sort is unchecked against measurements", "r²SCAN": -4.06, "HSE06": -4.17, "PBEsol": -4.08}, {"member": "bare In₀.₅Ga₀.₅As(110)", "note": "1s of F, bonded to As of the surface; counted from free SF6's F bonded to S; its sort is unchecked against measurements", "r²SCAN": -5.58, "HSE06": -5.65, "PBEsol": -5.57}], "agreement": {"margin": 0.1, "all methods": {"on_each_member's_sign": {"agree": 3, "disagree": 0}, "on_each_pair's_order": {"agree": 3, "disagree": 0}}, "HSE06 against r²SCAN": {"on_each_member's_sign": {"agree": 3, "disagree": 0}, "on_each_pair's_order": {"agree": 3, "disagree": 0}, "mean_difference": -0.1, "mean_absolute_difference_as_percent_of_the_mean_size": 2.0, "mean_absolute_difference_in_changes_between_members_as_percent_of_their_mean_size": 3.3}, "PBEsol against r²SCAN": {"on_each_member's_sign": {"agree": 3, "disagree": 0}, "on_each_pair's_order": {"agree": 3, "disagree": 0}, "mean_difference": -0.0233, "mean_absolute_difference_as_percent_of_the_mean_size": 0.6, "mean_absolute_difference_in_changes_between_members_as_percent_of_their_mean_size": 4.6}}}, {"quantity": "S 2p3/2 binding energy from the clean face's vacuum level, in eV", "methods_and_checks": ["Plane-wave PAW DFT in VASP 6.6.1, as the difference of total energies with and without a core hole, corrected on a surface for the hole's periodic images. Each functional takes the same structure, which r²SCAN+rVV10 in our DFT code relaxed, mostly from a learned potential's proposal. Each element's binding energies are tied to one measured line, so the functionals' agreement on their size shows little, and it's their changes between members that test them. The runs have a frozen core, and on our test molecules r²SCAN's 2p shifts of Al, Si, P and S were on average 6 to 7% larger than all-electron PySCF's, by up to 0.6 eV, and some metals' were off by as large a share or more. A small shift whose initial- and final-state parts nearly cancel can be off by a larger one. A member with unlike atoms of an element gives the sort that its note names. Unless the quantity names an element, that atom can be of another element from one member to the next, as the one that binds comes first. Outside metals each face has its own zero, its vacuum level, so a change of binding energy between faces includes that of their potentials, and spectra wouldn't show it as it stands. Members can differ in their site and coverage, and their own records have the known errors."], "members": [{"member": "bare GaAs(110)", "note": "2p3/2 of S in F3S (which has no bond to the surface), bonded to 3 F; its own record has a doubt; its sort is unchecked against measurements. Its energy was slow to settle, probably as electrons drifted into a level that the hole pulls down, so every functional's value may include some or all of that transfer.", "r²SCAN": 174.58, "HSE06": 175.29, "PBEsol": 174.06}, {"member": "bare InP(110)", "note": "2p3/2 of S in F3S (which has no bond to the surface), bonded to 3 F; its own record has a doubt; its sort is unchecked against measurements. Its energy was slow to settle, probably as electrons drifted into a level that the hole pulls down, so every functional's value may include some or all of that transfer.", "r²SCAN": 174.57, "HSE06": 175.24, "PBEsol": 174.11}, {"member": "bare In₀.₅Ga₀.₅As(110)", "note": "2p3/2 of S in F3S (which has no bond to the surface), bonded to 3 F; its own record has a doubt; its sort is unchecked against measurements. Its energy was slow to settle, probably as electrons drifted into a level that the hole pulls down, so every functional's value may include some or all of that transfer.", "r²SCAN": 174.45, "HSE06": 175.13, "PBEsol": 174.01}], "agreement": {"margin": 0.1, "all methods": {"on_each_member's_sign": {"agree": 3, "disagree": 0}, "on_each_pair's_order": {"agree": 0, "disagree": 0, "too_close_to_tell": 3}}, "HSE06 against r²SCAN": {"on_each_member's_sign": {"agree": 3, "disagree": 0}, "on_each_pair's_order": {"agree": 2, "disagree": 0, "too_close_to_tell": 1}, "mean_difference": 0.687, "mean_absolute_difference_as_percent_of_the_mean_size": 0.4, "mean_absolute_difference_in_changes_between_members_as_percent_of_their_mean_size": null}, "PBEsol against r²SCAN": {"on_each_member's_sign": {"agree": 3, "disagree": 0}, "on_each_pair's_order": {"agree": 0, "disagree": 0, "too_close_to_tell": 3}, "mean_difference": -0.473, "mean_absolute_difference_as_percent_of_the_mean_size": 0.3, "mean_absolute_difference_in_changes_between_members_as_percent_of_their_mean_size": null}}}, {"quantity": "shift from free SF6's S bonded to 6 F, in eV", "methods_and_checks": ["Plane-wave PAW DFT in VASP 6.6.1, as the difference of total energies with and without a core hole, corrected on a surface for the hole's periodic images. Each functional takes the same structure, which r²SCAN+rVV10 in our DFT code relaxed, mostly from a learned potential's proposal. Each element's binding energies are tied to one measured line, so the functionals' agreement on their size shows little, and it's their changes between members that test them. The runs have a frozen core, and on our test molecules r²SCAN's 2p shifts of Al, Si, P and S were on average 6 to 7% larger than all-electron PySCF's, by up to 0.6 eV, and some metals' were off by as large a share or more. A small shift whose initial- and final-state parts nearly cancel can be off by a larger one. A member with unlike atoms of an element gives the sort that its note names. Unless the quantity names an element, that atom can be of another element from one member to the next, as the one that binds comes first. Outside metals each face has its own zero, its vacuum level, so a change of binding energy between faces includes that of their potentials, and spectra wouldn't show it as it stands. Members can differ in their site and coverage, and their own records have the known errors."], "members": [{"member": "bare GaAs(110)", "note": "2p3/2 of S in F3S (which has no bond to the surface), bonded to 3 F; counted from free SF6's S bonded to 6 F; its own record has a doubt; its sort is unchecked against measurements. Its energy was slow to settle, probably as electrons drifted into a level that the hole pulls down, so every functional's value may include some or all of that transfer.", "r²SCAN": -5.5, "HSE06": -5.1, "PBEsol": -5.51}, {"member": "bare InP(110)", "note": "2p3/2 of S in F3S (which has no bond to the surface), bonded to 3 F; counted from free SF6's S bonded to 6 F; its own record has a doubt; its sort is unchecked against measurements. Its energy was slow to settle, probably as electrons drifted into a level that the hole pulls down, so every functional's value may include some or all of that transfer.", "r²SCAN": -5.52, "HSE06": -5.15, "PBEsol": -5.47}, {"member": "bare In₀.₅Ga₀.₅As(110)", "note": "2p3/2 of S in F3S (which has no bond to the surface), bonded to 3 F; counted from free SF6's S bonded to 6 F; its own record has a doubt; its sort is unchecked against measurements. Its energy was slow to settle, probably as electrons drifted into a level that the hole pulls down, so every functional's value may include some or all of that transfer.", "r²SCAN": -5.63, "HSE06": -5.26, "PBEsol": -5.56}], "agreement": {"margin": 0.1, "all methods": {"on_each_member's_sign": {"agree": 3, "disagree": 0}, "on_each_pair's_order": {"agree": 0, "disagree": 0, "too_close_to_tell": 3}}, "HSE06 against r²SCAN": {"on_each_member's_sign": {"agree": 3, "disagree": 0}, "on_each_pair's_order": {"agree": 2, "disagree": 0, "too_close_to_tell": 1}, "mean_difference": 0.38, "mean_absolute_difference_as_percent_of_the_mean_size": 6.8, "mean_absolute_difference_in_changes_between_members_as_percent_of_their_mean_size": null}, "PBEsol against r²SCAN": {"on_each_member's_sign": {"agree": 3, "disagree": 0}, "on_each_pair's_order": {"agree": 0, "disagree": 0, "too_close_to_tell": 3}, "mean_difference": 0.0367, "mean_absolute_difference_as_percent_of_the_mean_size": 0.8, "mean_absolute_difference_in_changes_between_members_as_percent_of_their_mean_size": null}}}, {"quantity": "shift from the substrate's own line, of a surface atom that the species has changed, in eV", "methods_and_checks": ["Plane-wave PAW DFT in VASP 6.6.1, as the difference of total energies with and without a core hole, corrected on a surface for the hole's periodic images. Each functional takes the same structure, which r²SCAN+rVV10 in our DFT code relaxed, mostly from a learned potential's proposal. Each element's binding energies are tied to one measured line, so the functionals' agreement on their size shows little, and it's their changes between members that test them. The runs have a frozen core, and on our test molecules r²SCAN's 2p shifts of Al, Si, P and S were on average 6 to 7% larger than all-electron PySCF's, by up to 0.6 eV, and some metals' were off by as large a share or more. A small shift whose initial- and final-state parts nearly cancel can be off by a larger one. A member with unlike atoms of an element gives the sort that its note names. Unless the quantity names an element, that atom can be of another element from one member to the next, as the one that binds comes first. Outside metals each face has its own zero, its vacuum level, so a change of binding energy between faces includes that of their potentials, and spectra wouldn't show it as it stands. Members can differ in their site and coverage, and their own records have the known errors."], "members": [{"member": "bare GaAs(110)", "note": "2p3/2 of surface Ga bonded to 3 As, and to F of the species; its sort is unchecked against measurements", "r²SCAN": 0.38, "HSE06": 0.4, "PBEsol": 0.35}, {"member": "bare InP(110)", "note": "3d5/2 of surface In bonded to 3 P, and to F of the species; its sort is unchecked against measurements", "r²SCAN": 0.2, "HSE06": 0.21, "PBEsol": 0.17}, {"member": "bare In₀.₅Ga₀.₅As(110)", "note": "3d5/2 of surface As bonded to 2 Ga and In, and to F of the species; its sort is unchecked against measurements", "r²SCAN": 1.36, "HSE06": 1.43, "PBEsol": 1.21}], "agreement": {"margin": 0.1, "all methods": {"on_each_member's_sign": {"agree": 3, "disagree": 0}, "on_each_pair's_order": {"agree": 3, "disagree": 0}}, "HSE06 against r²SCAN": {"on_each_member's_sign": {"agree": 3, "disagree": 0}, "on_each_pair's_order": {"agree": 3, "disagree": 0}, "mean_difference": 0.0333, "mean_absolute_difference_as_percent_of_the_mean_size": 5.2, "mean_absolute_difference_in_changes_between_members_as_percent_of_their_mean_size": 5.2}, "PBEsol against r²SCAN": {"on_each_member's_sign": {"agree": 3, "disagree": 0}, "on_each_pair's_order": {"agree": 3, "disagree": 0}, "mean_difference": -0.07, "mean_absolute_difference_as_percent_of_the_mean_size": 10.8, "mean_absolute_difference_in_changes_between_members_as_percent_of_their_mean_size": 10.3}}}]}